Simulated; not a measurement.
{"material": "amorphous SiO₂", "defect": "Cr in place of Si", "method": "These results are calculated by density functional theory, in the hybrid HSE06 unless a key names another functional. The film is modelled by 6 periodic cells, with no surface, which were chosen from 12 for a low energy, a wide gap and few dangling bonds. First the learned potential PET-MAD-S 1.6 quenched them from the melt at about 80 K/ps, with springs to keep hot anions from pairing. r²SCAN then aged each by keeping whichever of over 100 local disturbances lowered it, and r²SCAN+rVV10 relaxed it to zero stress. Plain r²SCAN then relaxed its atoms once more. Each site is a random Si atom of a cell. The film only relaxes about the defect, and isn't melted or annealed with it, so an impurity that was there during growth may be bonded otherwise. Our plane-wave PAW DFT code relaxed each charge at fixed volume and spin, first in r²SCAN (500 eV) from distorted starts and from the neighbouring charges' structures, and then in HSE06 (450 eV) from the best of those, at the k-point (¼, ¼, ¼), with Γ too for the band edges. Spin–orbit coupling and zero-point motion are left out. Charged cells have Kumagai and Oba's correction, and vertical levels that of Gake et al., both in our own code, with the film's dielectric constants from perturbation theory in r²SCAN, at Γ in one to three of its cells.", "known_error": "In our tests, mostly on vacancies, H and main-group guests in oxides and nitrides, a site's thermodynamic level in HSE06 moved by 0.05 eV in VASP at the same structures (root mean square), by 0.2 in a cell four times as large, and by 0.2 with 60% more starts, which moved a mean of six sites by 0.1. Most hardly moved, and a few by 1 eV or more. Those starts moved HSE06's vertical levels by 0.4 eV, and formation energies in both HSE06 and r²SCAN by 0.2, apart from two sites in Si₃N₄. Where we compared them, HSE06's gaps of such cells lay from about 1.5 eV under measured ones (SiO₂ and AlN) to about 1 over (Nb₂O₅), so whether a level near an edge is in a real film's gap isn't settled.", "check_against_measurements": "In HSE06, eleven vertical levels in amorphous oxides were 0.9 eV from measured absorption, photoemission and detrapping energies (root mean square), which misses our bar of 0.6, though an absorption also has the attraction that these leave out. The error in a change was 1.2 eV, against 2.1 for predicting none. HSE06's thermodynamic levels in two silicate glasses failed against redox potentials in melts: under 80% of pairs were in order, and changes were worse than predicting none. A melt compensates each charge and these cells don't, and the errors follow the defect's charge, by about 1 eV for each unit.", "warnings": ["Some of these results are doubtful; see the notes after them."], "definitions": "A level is the Fermi level at which two relaxed charges are equal in energy, whatever barrier lies between them. A vertical level keeps the atoms of its first charge, and has no attraction between electron and hole. Each method's edges are its own highest filled and lowest empty levels of the same cell with nothing added. They can be tail states, and they and the film's own traps can lie on the miscoordinated atoms that a fast quench leaves. U is the level at which a charge gains an electron less that at which it loses one. It is given only at sites where every carrier is on or beside the defect, and the spin on the Cr changes in both steps with no bond between anions made or broken, so its mean needn't be the difference of the mean levels. A carrier counts as spread if under about half of it lies in a sphere of 15 atoms' volume. So small a cell can't hold a shallow, hydrogen-like state. A state with no unpaired electron is spin-restricted. Each method has its own state of each charge, which is the lowest that it found, except that one with a spread carrier has to be 0.7 eV lower to count, and one with a carrier trapped elsewhere 0.5 eV. Charges that weren't tried can be lower, as the film itself can trap further carriers. A bond is any contact within 0.45 Å of the covalent radii's sum that no third atom bridges at over 80°. Formation energies have the Fermi level at the method's own valence edge, and exchange atoms with bcc Cr and Si. They leave out what the glass itself gained, where undoing the defect shows a gain. If the Cr held all the change, its formal valence would be the charge plus 4. An atom's spin or share is that in its Voronoi cell.", "charges_tried": ["+2", "+1", "0", "−1", "−2"], "site": "4 of 6", "place_angstrom": [3.82, 0.72, 2.11], "bonds_of_the_Si_that_was_there_in_r2scan": "O at 1.62, O at 1.62, O at 1.62, O at 1.63 Å", "the_host_cells_atoms_by_number_of_bonds_in_r2scan": {"O": {"2": 72}, "Si": {"4": 36}}, "structure_before_relaxing_made_from_the_r2scan_host": {"lattice_angstrom": [[11.41, 0.223, 0.147], [0.223, 12.046, -0.093], [0.147, -0.094, 12.041]], "positions_angstrom": {"O1": [6.45, 6.72, 9.76], "O2": [2.23, 5.91, 9.3], "O3": [4.02, 2.93, 5.45], "O4": [10.4, 8.56, 7.47], "O5": [5.74, 7.65, 3.22], "O6": [7.11, 5.96, 4.76], "O7": [0.32, 7.21, 5.34], "O8": [8.82, 6.35, 10.98], "O9": [1.37, 2.46, 5.57], "O10": [2.19, 7.84, 0.59], "O11": [10.82, 7.59, 9.81], "O12": [8.54, 3.82, 3.38], "O13": [9.56, 9.75, 0.67], "O14": [0.62, 6.13, 2.06], "O15": [2.11, 3.49, 10.1], "O16": [2.99, 0.72, 0.73], "O17": [9.32, 1.79, 11.4], "O18": [7.53, 3.39, 10.34], "O19": [2.1, 5.39, -0.1], "O20": [8.38, 8.29, 9.2], "O21": [4.98, 0.57, 4.84], "O22": [0.73, 9.84, 1.33], "O23": [10.17, 10.09, 9.67], "O24": [11.16, 5.97, 7.54], "O25": [3.62, 11.52, 2.97], "O26": [10.0, 3.88, 6.52], "O27": [7.49, 8.54, 4.92], "O28": [10.43, 8.42, 2.69], "O29": [8.2, 3.86, 0.78], "O30": [3.13, 5.92, 2.19], "O31": [2.86, -0.24, 10.22], "O32": [2.95, 11.1, 7.57], "O33": [11.42, 5.29, 10.76], "O34": [10.65, 7.32, 0.34], "O35": [8.27, 2.16, 5.46], "O36": [7.47, 8.48, 11.68], "O37": [3.11, 10.21, 0.08], "O38": [9.35, 5.94, 2.15], "O39": [6.85, 1.59, 12.06], "O40": [8.44, 2.44, 8.03], "O41": [0.8, 11.22, 8.96], "O42": [5.89, 10.27, 3.75], "O43": [2.76, 7.3, 4.4], "O44": [5.35, 11.64, 11.32], "O45": [9.19, 6.81, 5.99], "O46": [11.1, 11.71, 11.49], "O47": [2.26, 4.69, 4.49], "O48": [6.73, 4.58, 8.16], "O49": [2.59, 4.38, 7.09], "O50": [1.54, 11.88, 5.49], "O51": [7.61, 9.15, 2.22], "O52": [5.39, 0.44, 1.81], "O53": [3.8, 2.08, 2.99], "O54": [6.28, 2.6, 3.87], "O55": [11.81, 1.99, 10.95], "O56": [10.29, 11.2, 2.79], "O57": [11.46, 3.49, 8.66], "O58": [3.84, 10.42, 5.31], "O59": [6.74, 5.4, 2.25], "O60": [1.11, 9.35, 10.81], "O61": [11.14, 1.33, 4.03], "O62": [2.44, 7.03, 6.97], "O63": [10.72, 1.42, 1.46], "O64": [1.68, 9.3, 5.96], "O65": [4.7, 5.42, 4.09], "O66": [1.8, 1.4, 8.53], "O67": [9.22, 4.8, 8.84], "O68": [4.54, 5.96, 8.07], "O69": [8.6, 1.27, 3.06], "O70": [7.46, 11.13, 0.4], "O71": [6.77, 7.05, 7.12], "O72": [10.57, 1.37, 6.57], "Si73": [7.89, 2.45, 3.93], "Si74": [8.23, 4.77, 2.11], "Si75": [6.12, 0.23, 0.39], "Si76": [1.97, 6.35, 1.17], "Si77": [8.0, 2.65, 11.69], "Si78": [2.95, 5.78, 7.85], "Si79": [3.76, 11.54, 11.54], "Si80": [0.41, 1.15, 5.37], "Si81": [2.25, 11.88, 8.77], "Si82": [7.95, 3.77, 8.85], "Si83": [1.83, 7.72, 5.65], "Si84": [2.46, 10.69, 6.08], "Si85": [10.61, 7.2, 6.61], "Si86": [1.05, 2.46, 9.49], "Si87": [10.56, 6.99, 1.92], "Si88": [4.66, 11.19, 4.19], "Si89": [10.52, 4.55, 7.9], "Si90": [2.54, 3.59, 5.66], "Si91": [7.95, 9.63, 0.71], "Si92": [9.93, 8.66, 9.0], "Si93": [10.43, 6.55, 10.97], "Si94": [10.15, 0.79, 2.86], "Si95": [11.5, 10.68, 10.33], "Si96": [10.6, 9.87, 1.92], "Si97": [6.05, 6.09, 3.54], "Si98": [10.74, 1.23, 11.89], "Si99": [1.75, 9.32, 0.18], "Si100": [3.17, 5.84, 3.8], "Si101": [6.7, 8.92, 3.54], "Si102": [7.73, 7.46, 10.43], "Si103": [1.66, 4.98, 10.49], "Si104": [4.8, 2.09, 4.31], "Si105": [9.32, 2.41, 6.65], "Si106": [7.63, 7.13, 5.74], "Si107": [6.13, 6.09, 8.27], "Cr108": [3.82, 0.72, 2.11]}}, "gap_in_hse06_ev": 7.47, "gap_in_r2scan_ev": 6.37, "levels": [{"charges": "+2/+1", "above_valence_edge_in_hse06_ev": -0.66, "below_conduction_edge_in_hse06_ev": 8.14, "above_valence_edge_in_r2scan_ev": -0.89, "notes_on_hse06": ["Here it lies below the valence edge, so charge +2 is at best metastable."]}, {"charges": "+1/0", "above_valence_edge_in_hse06_ev": 1.48, "below_conduction_edge_in_hse06_ev": 5.99, "above_valence_edge_in_r2scan_ev": 1.1}, {"charges": "0/−1", "above_valence_edge_in_hse06_ev": 4.25, "below_conduction_edge_in_hse06_ev": 3.23, "above_valence_edge_in_r2scan_ev": 3.72}, {"charges": "−1/−2", "above_valence_edge_in_hse06_ev": 6.9, "below_conduction_edge_in_hse06_ev": 0.57, "above_valence_edge_in_r2scan_ev": 6.19}], "vertical_levels": [{"from_charge": "+2", "to_charge": "+1", "above_valence_edge_in_hse06_ev": 0.55, "below_conduction_edge_in_hse06_ev": 6.92}, {"from_charge": "+1", "to_charge": "0", "above_valence_edge_in_hse06_ev": 2.72, "below_conduction_edge_in_hse06_ev": 4.75}, {"from_charge": "0", "to_charge": "+1", "above_valence_edge_in_hse06_ev": 0.27, "below_conduction_edge_in_hse06_ev": 7.2}, {"from_charge": "0", "to_charge": "−1", "above_valence_edge_in_hse06_ev": 5.91, "below_conduction_edge_in_hse06_ev": 1.56}, {"from_charge": "−1", "to_charge": "0", "above_valence_edge_in_hse06_ev": 2.7, "below_conduction_edge_in_hse06_ev": 4.78}, {"from_charge": "−1", "to_charge": "−2", "above_valence_edge_in_hse06_ev": 8.7, "below_conduction_edge_in_hse06_ev": -1.23, "notes_on_hse06": ["Here it lies within the conduction band."]}, {"from_charge": "−2", "to_charge": "−1", "above_valence_edge_in_hse06_ev": 4.67, "below_conduction_edge_in_hse06_ev": 2.81}], "u_by_charge_in_hse06_ev": {"+1": 2.14, "0": 2.77, "−1": 2.65}, "states_in_hse06": [{"charge": "+2", "unpaired_electrons": 0, "formation_energy_in_r2scan_ev": 3.37, "correction_included_in_hse06_ev": 1.84, "bonds_of_the_added_Cr": "O at 1.61, O at 1.63, O at 1.63, O at 1.64 Å", "other_minima": [{"uncorrected_energy_over_this_in_hse06_ev": 0.15, "unpaired_electrons": 2, "carriers": "some trapped elsewhere in the film"}], "unpaired_electrons_tried_in_either_method": [0, 2], "starts": {"HSE06": 2, "r²SCAN": 15}, "largest_force_ev_per_angstrom": 0.022, "relaxed_positions_of_atoms_that_moved_over_0.15_angstrom": {"Si75": [6.24, 0.2, 0.26], "Si79": [3.8, 11.42, 11.41], "Si104": [4.88, 2.12, 4.45]}}, {"charge": "+1", "unpaired_electrons": 1, "carriers": "on or beside the defect", "lowest_of_the_charges_tried_at_fermi_levels": "below 1.48 eV", "formation_energy_in_r2scan_ev": 2.48, "correction_included_in_hse06_ev": 0.49, "bonds_of_the_added_Cr": "O at 1.67, O at 1.68, O at 1.69, O at 1.69 Å", "atoms_with_most_spin": [{"atom": "Cr108", "spin": 0.98}], "unpaired_electrons_tried_in_either_method": [1], "starts": {"HSE06": 1, "r²SCAN": 9}, "largest_force_ev_per_angstrom": 0.046, "relaxed_positions_of_atoms_that_moved_over_0.15_angstrom": {"O16": [3.0, 0.76, 0.54], "O25": [3.5, 11.62, 2.98], "O31": [2.97, -0.35, 10.11], "O42": [5.81, 10.27, 3.62], "O53": [3.84, 2.23, 3.0], "Si79": [3.81, 11.45, 11.43], "Cr108": [3.71, 0.86, 2.06]}}, {"charge": "0", "unpaired_electrons": 2, "carriers": "on or beside the defect", "lowest_of_the_charges_tried_at_fermi_levels": "above 1.48 eV and below 4.25 eV", "formation_energy_in_r2scan_ev": 3.58, "bonds_of_the_added_Cr": "O at 1.73, O at 1.75, O at 1.75, O at 1.77 Å", "atoms_with_most_spin": [{"atom": "Cr108", "spin": 1.85}], "unpaired_electrons_tried_in_either_method": [0, 2], "starts": {"HSE06": 1, "r²SCAN": 11}, "largest_force_ev_per_angstrom": 0.017, "relaxed_positions_of_atoms_that_moved_over_0.15_angstrom": {"O16": [2.9, 0.78, 0.42], "O25": [3.43, 11.54, 2.96], "O31": [3.06, -0.44, 10.04], "O42": [5.81, 10.26, 3.61], "O53": [3.76, 2.28, 3.04], "O70": [7.43, 11.15, 0.57], "Cr108": [3.55, 0.86, 2.05]}}, {"charge": "−1", "unpaired_electrons": 3, "carriers": "on or beside the defect", "lowest_of_the_charges_tried_at_fermi_levels": "above 4.25 eV and below 6.90 eV", "formation_energy_in_r2scan_ev": 7.31, "correction_included_in_hse06_ev": 0.36, "bonds_of_the_added_Cr": "O at 1.84, O at 1.85, O at 1.86, O at 1.88 Å", "atoms_with_most_spin": [{"atom": "Cr108", "spin": 2.77}], "unpaired_electrons_tried_in_either_method": [1, 3], "starts": {"HSE06": 1, "r²SCAN": 14}, "largest_force_ev_per_angstrom": 0.044, "relaxed_positions_of_atoms_that_moved_over_0.15_angstrom": {"O3": [4.1, 2.87, 5.63], "O16": [2.76, 0.69, 0.17], "O21": [4.89, 0.53, 4.72], "O25": [3.38, 11.63, 2.82], "O27": [7.33, 8.62, 4.92], "O31": [3.22, -0.7, 9.9], "O32": [2.96, 11.19, 7.31], "O41": [0.96, 11.18, 8.96], "O42": [5.74, 10.3, 3.48], "O50": [1.4, 11.78, 5.33], "O52": [5.24, 0.66, 1.82], "O53": [3.71, 2.4, 3.17], "O58": [3.74, 10.39, 5.03], "O66": [1.99, 1.35, 8.71], "O67": [9.31, 4.68, 8.94], "O70": [7.4, 11.18, 0.65], "Si75": [6.04, 0.26, 0.52], "Si79": [3.81, 11.42, 11.37], "Si81": [2.42, 11.79, 8.68], "Si84": [2.43, 10.67, 5.88], "Si88": [4.5, 11.26, 3.9], "Cr108": [3.44, 1.08, 1.88]}}, {"charge": "−2", "unpaired_electrons": 4, "carriers": "on or beside the defect", "lowest_of_the_charges_tried_at_fermi_levels": "above 6.90 eV", "formation_energy_in_r2scan_ev": 13.49, "correction_included_in_hse06_ev": 1.51, "bonds_of_the_added_Cr": "O at 1.89, O at 1.93, O at 1.97 Å", "atoms_with_most_spin": [{"atom": "Cr108", "spin": 3.75}], "unpaired_electrons_tried_in_either_method": [0, 2, 4], "starts": {"HSE06": 1, "r²SCAN": 18}, "largest_force_ev_per_angstrom": 0.038, "relaxed_positions_of_atoms_that_moved_over_0.15_angstrom": {"O16": [2.28, 0.74, 0.02], "O17": [9.16, 1.5, 11.57], "O18": [7.48, 3.13, 10.43], "O20": [8.37, 8.45, 9.26], "O21": [4.8, 0.65, 4.68], "O23": [10.3, 10.19, 9.54], "O24": [11.01, 5.98, 7.59], "O25": [3.33, 11.72, 2.58], "O27": [7.34, 8.54, 4.92], "O31": [3.36, -0.6, 9.9], "O32": [3.12, 11.31, 7.24], "O39": [6.75, 1.61, 12.5], "O41": [1.14, 11.0, 8.89], "O42": [5.71, 10.2, 3.56], "O44": [5.19, 11.87, 11.73], "O45": [9.22, 6.89, 5.83], "O46": [11.28, 11.72, 11.35], "O48": [6.83, 4.55, 8.33], "O50": [1.38, 11.81, 5.4], "O52": [5.52, 0.23, 2.37], "O53": [3.74, 2.56, 3.02], "O55": [11.51, 2.16, 10.89], "O57": [11.63, 3.49, 8.57], "O58": [3.73, 10.61, 4.75], "O64": [1.89, 9.31, 5.98], "O66": [1.89, 1.3, 8.76], "O67": [9.31, 4.54, 9.05], "O70": [7.31, 11.12, 0.48], "O71": [6.89, 6.95, 7.12], "Si75": [5.97, 0.23, 0.87], "Si77": [7.93, 2.48, 11.86], "Si79": [3.63, 11.58, 11.44], "Si81": [2.53, 11.77, 8.65], "Si82": [7.98, 3.61, 8.98], "Si84": [2.58, 10.78, 5.79], "Si88": [4.62, 11.47, 3.53], "Si95": [11.68, 10.64, 10.24], "Si104": [4.73, 2.18, 4.2], "Cr108": [2.89, 1.33, 1.8]}}], "notes_on_the_results": {"warnings": ["HSE06 often shares a hole between two O in silica, as at five of our six sites of Al there, where spin resonance finds it on one."]}}